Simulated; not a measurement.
{"formula": "Ag2Au3", "space_group": "P-1", "property": "plasma frequency and Fermi velocity", "method": {"name": "r²SCAN", "program": "The DFT code and BoltzTraP2 26.3.1", "known_error": "In our tests on 28 metals, its plasma frequencies missed the measured ones by 13% in the median and were mostly too high, most of all in the magnets Fe and FeSn, at 1.7 and 2.6 times the measured."}, "notes": ["BoltzTraP2 interpolated the bands from 14801 irreducible k-points. The sums over the Fermi surface are at 300 K, without spin–orbit coupling. The plasma frequency is Drude's, unscreened. All electrons are taken to have one mean free path λ, which isn't calculated. Correlations that make electrons heavier are left out."], "structure": {"cell": {"a": 5.043, "b": 5.808, "c": 6.508, "alpha": 102.95, "beta": 97.44, "gamma": 106.56}, "sites": [["Ag", "1a", 0, 0, 0], ["Ag", "1c", 0, 0.5, 0], ["Ag", "2i", 0.1997, 0.4004, 0.4016], ["Au", "2i", 0.1996, 0.8995, 0.401], ["Au", "2i", 0.3996, 0.3011, 0.8014], ["Au", "2i", 0.4005, 0.7995, 0.8001]], "relaxed_in": "r²SCAN", "starting_structure": "a calculated one from the Alexandria database"}, "values": {"plasma_frequency_eV": 7.57, "rms_fermi_velocity_1e5_m_per_s": 12.2, "resistivity_times_mean_free_path_1e-16_ohm_m2": 10.8, "lowest_plasma_frequency_eV": 7.29, "highest_plasma_frequency_eV": 7.9, "resistivity_times_mean_free_path_along_best_axis_1e-16_ohm_m2": 10.0, "resistivity_times_mean_free_path_along_worst_axis_1e-16_ohm_m2": 11.4}, "ground_state": {"method": "r²SCAN", "program": "dft", "energy_above_hull_meV_per_atom": 10, "magnetic_order": "none"}, "notes_on_the_results": {"notes": ["The plasma frequency is 7.90 eV at 19° from [101], 7.51 at 12° from [1−1−1] and 7.29 at 20° from [110], with a root mean square of 7.57. On their own k-mesh, these sums have 0.26 states per eV and atom at the Fermi level.", "The resistivity times λ is 10.0 × 10⁻¹⁶ Ω m² at 20° from [101], 10.9 at 12° from [011] and 11.4 at 17° from [110], with a harmonic mean of 10.8.", "The remaining notes are on the crystal's structure and ground state.", "Another structure of this formula, one from OQMD in space group P4/m, lies 10 meV per atom below the crystal."]}, "run_times": {"this_property": ["r²SCAN single point with band energies, 35 runs (10 atoms, 270 k-points): from 20 s (bands at 212 k-points) to 70 s (bands at 779 k-points) on 16 vCPUs (Intel Xeon), summing to 23 min.", "BoltzTraP2, band interpolation and Boltzmann transport, 3 runs (10 atoms, 6 bands): from 16 s (212 irreducible k-points) to 19 s (1,732 irreducible k-points) on 4 vCPUs (AMD EPYC), summing to 54 s.", "BoltzTraP2, band interpolation and Boltzmann transport, 2 runs (10 atoms, 6 bands): 59 s (5,084 irreducible k-points) and 8.1 min (14,801 irreducible k-points) on 32 vCPUs.", "Together these used 11 vCPU-hours."]}}